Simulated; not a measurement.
{"formula": "MgGeSb2", "space_group": "I-42d", "property": "effective masses", "method": {"name": "r²SCAN+rVV10 without spin–orbit coupling or phonons, as the bare bands' conductivity masses, averaged over each edge's carriers at 300 K", "program": "The DFT code and BoltzTraP2 26.3.1", "known_error": "In our tests against HSE06 with spin–orbit coupling, r²SCAN's mean masses were 8% off for the electrons of 12 semiconductors and 13% off for the holes of nine, which were mostly too light."}, "notes": ["A carrier's mass is the harmonic mean over directions.", "The distance to the next band is the least at one k-point, among the states within 0.1 eV of the edge.", "Spin–orbit coupling on its heavy atoms can change the masses markedly.", "The remaining notes are on the crystal's structure and ground state.", "Without spin–orbit coupling, a narrow gap in r²SCAN+rVV10 of a compound of Sb, Te, Hg or Tl can be too wide as well as too narrow.", "With spin–orbit coupling a gap in r²SCAN+rVV10 is usually too narrow, so it needn't be nearer the real one than the gap without."], "structure": {"cell": {"a": 6.41, "c": 12.089}, "sites": [["Mg", "4a", 0, 0, 0], ["Ge", "4b", 0, 0, 0.5], ["Sb", "8d", 0.2717, 0.25, 0.125]], "relaxed_in": "r²SCAN+rVV10", "starting_structure": "a calculated one from the Alexandria database"}, "values": {"electron_mass_mₑ": 0.26, "electron_masses_by_direction_mₑ": {"in the ab plane": 0.26, "along c": 0.25}, "electron_density_of_states_mass_mₑ": 0.43, "effective_density_of_conduction_states_at_300_K_per_cm3": 7.1e+18, "conduction_bottom_at": "Γ", "distance_to_the_next_conduction_band_eV": 0.0, "hole_mass_mₑ": 0.28, "hole_masses_by_direction_mₑ": {"in the ab plane": 0.39, "along c": 0.18}, "hole_density_of_states_mass_mₑ": 0.29, "effective_density_of_valence_states_at_300_K_per_cm3": 4e+18, "valence_top_at": "Γ", "distance_to_the_next_valence_band_eV": 0.13}, "ground_state": {"method": "r²SCAN+rVV10", "program": "dft", "energy_above_hull_meV_per_atom": 94, "magnetic_order": "none"}, "run_times": {"this_property": ["r²SCAN+rVV10 single point with band energies (8 atoms, 5×5×5 k-mesh, bands at 27 k-points): 15 s on 4 vCPUs (AMD EPYC).", "r²SCAN+rVV10 single point with band energies, 5 runs (8 atoms, 5×5×5 k-mesh): from 10 s (bands at 144 k-points) to 15 s (bands at 320 k-points) on 16 vCPUs (AMD EPYC), summing to 63 s.", "BoltzTraP2, band interpolation and Boltzmann transport (8 atoms, 5 bands, 645 irreducible k-points): 16 s on 4 vCPUs (AMD EPYC).", "Together these used 19 vCPU-minutes."]}}